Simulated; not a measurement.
{"formula": "ZrCoSb", "space_group": "F-43m", "property": "lattice thermal conductivity", "of": {"temperature_K": 300}, "method": {"name": "the phonons' Boltzmann equation with three-phonon, four-phonon and isotope scattering, and wave-like tunnelling between branches, on forces from r²SCAN", "program": "The DFT code, phono3py 4.13 and FourPhonon 1.3, with our own scripts for the force constants", "known_error": "In our test of r²SCAN near 300 K on 44 crystals that are bonded in three dimensions, it lay typically 13% above single crystals' measured values and 50% above polycrystals', and one in ten was off by a factor of 2."}, "notes": ["The conductivity is a mean over directions, for the perfect lattice as it is at 0 K, whether or not that survives to this temperature.", "The force constants were fitted to the forces in 78 randomly displaced supercells, with Born charges found by perturbation theory with r²SCAN.", "The strongest bonds set the cubic forces' share, which says little of a loosely held atom.", "The carriers' medians are weighted by the heat that each mode carries, and that of the free path needn't be the product of the other two. These medians follow whichever modes still carry the heat, so more scattering can raise them.", "Branches are counted from the lowest at each wavevector.", "The phonons' mesh has 4,913 wavevectors, and a listed mode's share of the heat is that of all its equivalent wavevectors together. The modes nearest Γ also stand for the longer waves that the mesh misses, so their shares, and those of the lowest frequencies, depend on the mesh.", "The grains' walls are taken to scatter every phonon.", "The crystal is taken as perfectly ordered, and any mixing of its elements on one kind of site, as in a solid solution, would usually lower the conductivity, and greatly if their masses differ widely.", "Wavevectors q are in the reciprocal axes of the conventional cell.", "The values leave out spin–orbit coupling.", "The remaining notes are on the crystal's structure and ground state.", "The gap in r²SCAN is typically 20 to 30% too narrow, by our tests."], "structure": {"cell": {"a": 6.065}, "sites": [["Zr", "4a", 0, 0, 0], ["Co", "4c", 0.25, 0.25, 0.25], ["Sb", "4b", 0.5, 0.5, 0.5]], "relaxed_in": "r²SCAN", "starting_structure": "a calculated one from the Open Quantum Materials Database"}, "values": {"conductivity_W_per_m_K": 26, "isotopically_pure_conductivity_W_per_m_K": 27, "conductivity_in_100_nm_grains_W_per_m_K": 17, "frequency_below_which_heat_is_carried_in_100_nm_grains_cm-1": {"50%": 127, "90%": 194}, "percent_of_heat_by_the_lowest_three_branches_in_100_nm_grains": 75, "lattice_thermal_diffusivity_mm2_per_s": 12, "isochoric_heat_capacity_MJ_per_m3_K": 2.08, "heat_carriers": {"median_free_path_nm": 43, "median_speed_km_per_s": 2.9, "median_lifetime_ps": 15, "percent_of_heat_capacity_that_carries_half_the_heat": 5.8}, "frequency_below_which_heat_is_carried_cm-1": {"50%": 115, "90%": 187}, "percent_of_heat_by_frequency_cm-1": {"0 to 50": 12, "50 to 75": 13, "75 to 100": 15, "100 to 125": 16, "125 to 150": 20, "150 to 175": 6, "175 to 200": 12, "200 to 225": 3, "over 225": 3}, "percent_of_heat_by_branch": {"1": 18, "2": 26, "3": 37, "4": 11, "5": 4, "6": 2, "7 to 9": 3}, "modes_that_carry_the_most_heat": [{"branch": 3, "at": "q = (1/17, 1/17, 1/17)", "equivalent_wavevectors": 8, "frequency_cm-1": 31, "speed_km_per_s": 5.4, "lifetime_ps": 94, "percent_of_heat": 2.3}, {"branch": 3, "at": "q = (3/17, 1/17, 1/17)", "equivalent_wavevectors": 24, "frequency_cm-1": 61, "speed_km_per_s": 5.6, "lifetime_ps": 40, "percent_of_heat": 2.3}, {"branch": 3, "at": "q = (2/17, 0, 0)", "equivalent_wavevectors": 6, "frequency_cm-1": 39, "speed_km_per_s": 5.9, "lifetime_ps": 69, "percent_of_heat": 1.4}, {"branch": 3, "at": "q = (5/17, 3/17, 1/17)", "equivalent_wavevectors": 48, "frequency_cm-1": 104, "speed_km_per_s": 5.0, "lifetime_ps": 15, "percent_of_heat": 1.2}, {"branch": 3, "at": "q = (4/17, 2/17, 0)", "equivalent_wavevectors": 24, "frequency_cm-1": 82, "speed_km_per_s": 5.4, "lifetime_ps": 24, "percent_of_heat": 1.2}, {"branch": 3, "at": "q = (2/17, 2/17, 0)", "equivalent_wavevectors": 12, "frequency_cm-1": 51, "speed_km_per_s": 5.4, "lifetime_ps": 40, "percent_of_heat": 1.1}, {"branch": 3, "at": "q = (3/17, 3/17, 1/17)", "equivalent_wavevectors": 24, "frequency_cm-1": 77, "speed_km_per_s": 5.1, "lifetime_ps": 26, "percent_of_heat": 1.1}, {"branch": 3, "at": "q = (7/17, 3/17, 1/17)", "equivalent_wavevectors": 48, "frequency_cm-1": 134, "speed_km_per_s": 4.5, "lifetime_ps": 17, "percent_of_heat": 1.1}], "heat_capacity_weighted_anharmonic_linewidth_percent_of_frequency": 0.44, "cubic_forces_at_classical_thermal_displacements_percent_of_harmonic": 12, "four_phonon_percent_of_heat_carrying_phonons_scattering": 5, "tunnelling_percent_of_conductivity": 0}, "measured": ["The measured thermal conductivity of the lattice is about 20 W/(m K), at 300 K, on a polycrystal (He et al., Energy & Environmental Science, 2020).", "Defects scatter too, so a real sample's value tends to lie below a perfect crystal's.", "Measured: thermal conductivity 19 W/(m K) (polycrystal, 295 K).", "Measured: thermal conductivity 22 W/(m K) (polycrystal, 300 K, measured total)."], "ground_state": {"method": "r²SCAN", "program": "dft", "energy_above_hull_meV_per_atom": 0, "magnetic_order": "none"}, "notes_on_the_results": {"notes": ["The conductivity would be 6% higher without four-phonon scattering, and 2% lower in the relaxation-time approximation.", "Our own correction for the longest sound waves, which phono3py's mesh samples poorly, gives 4% of the conductivity.", "By the fitted force constants, the lowest optical mode at Γ is 205 cm⁻¹, with 55% of its kinetic energy on Sb, 32% on Zr and 13% on Co; and the lowest mode of the waves that double the cell, at X, is 99 cm⁻¹, moving the atoms mostly along the wavevector, with 58% of its kinetic energy on Sb and 42% on Zr. A mode can be low because its atoms are heavy, so these shares needn't show which atom is held most loosely.", "A separate calculation of its harmonic spectrum, by frozen waves, found no imaginary mode at its own wavevectors."]}, "run_times": {"this_property": ["Drawing of randomly displaced supercells: 1 s on 4 vCPUs (AMD EPYC).", "r²SCAN single point, 76 runs: from 14 s (18 atoms, 18 k-points) to 54 s (30 atoms, 16 k-points) on 4 vCPUs (AMD EPYC), summing to 38 min.", "r²SCAN single point, 6 runs (30 atoms): from 13 s (18 k-points) to 22 s (36 k-points) on 16 vCPUs (AMD EPYC), summing to 1.8 min.", "r²SCAN DFPT permittivity and Born charges with their ground state (3 atoms, 7×7×7 k-mesh, further k-points of its own for the field's response): 11 s on 4 vCPUs (AMD EPYC).", "phono3py and FourPhonon, phonon Boltzmann transport with three-phonon scattering and randomly sampled four-phonon processes, after a fit of force constants to given forces (3 atoms, 4,913 three-phonon q-points): 2.1 min on 16 vCPUs (AMD EPYC).", "Together these used 3.6 vCPU-hours."]}}